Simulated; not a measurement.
{"formula": "Rb3LiPa2Te6", "space_group": "C2/m", "property": "Bader charges", "method": {"name": "r²SCAN+rVV10, with Bader's analysis of the density", "program": "our DFT code", "known_error": "In our tests on over 100 crystals, our DFT code's and VASP's mean charges of an element differed by 0.01 e in the median, and by about 0.3 e at most, in perchlorates, where our DFT code's match a calculation with all the electrons."}, "notes": ["A Bader charge is not an oxidation state: in a salt it's usually smaller, and in an alloy it also counts how the atoms share the space.", "Our own script averages the atoms' charges, and gives any maximum of the density on a bond between two like atoms of a non-metal or metalloid to those atoms.", "The values leave out spin–orbit coupling.", "The remaining notes are on the crystal's structure and ground state.", "Few compounds of Pa have been made, so a missing competing phase is likelier than usual.", "A partly filled 5f shell has several states in r²SCAN, and a calculation can end in one that is up to 0.1 eV per atom above the lowest, with another gap and another ranking of the magnetic orders.", "With moments on an open 5f shell, the gap in r²SCAN+rVV10 was typically one to two thirds of HSE06's in our tests, both without spin–orbit coupling, which may narrow them.", "With spin–orbit coupling a gap in r²SCAN+rVV10 is usually too narrow, so it needn't be nearer the real one than the gap without.", "r²SCAN+rVV10 can choose the wrong magnetic order, or give one to a crystal that really has none."], "caution": "The crystal's structure or ground state is in some doubt; see the notes after the results.", "structure": {"cell": {"a": 7.884, "b": 13.661, "c": 8.777, "beta": 107.33}, "sites": [["Rb", "2a", 0, 0, 0], ["Rb", "4g", 0, 0.338, 0], ["Li", "2d", 0, 0.5, 0.5], ["Pa", "4h", 0, 0.1672, 0.5], ["Te", "4i", 0.2268, 0, 0.6996], ["Te", "8j", 0.2381, 0.3294, 0.7026]], "relaxed_in": "r²SCAN+rVV10", "starting_structure": "a calculated one from the Alexandria database"}, "values": {"mean_charges_e": {"Rb": 0.78, "Li": 0.91, "Pa": 1.94, "Te": -1.19}, "mean_basin_volumes_Å3": {"Rb": 29.9, "Li": 4.7, "Pa": 23.6, "Te": 51.6}}, "ground_state": {"method": "r²SCAN+rVV10", "program": "our DFT code", "energy_above_hull_meV_per_atom": 15, "magnetic_order": "antiferromagnetic"}, "notes_on_the_results": {"notes": ["The remaining notes are on the crystal's structure and ground state.", "The ground state's moments on protactinium are the spins alone, without the orbital moments that spin–orbit coupling brings. The real moments on protactinium, and their order, may be quite different, or they may vanish."]}, "run_times": {"this_property": ["Our DFT code, r²SCAN+rVV10 single point with Bader charges (12 atoms, 100 k-points, spin-polarised): 3.3 min on 16 vCPUs (Intel Xeon)."]}}